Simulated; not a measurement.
{"material": "amorphous C₈₃H₁₁Si₆ at 2.085 g/cm³", "family": "covalent amorphous films", "design": {"base": "C", "second": "H", "second_percent": 11, "third": "Si", "third_percent": 6, "fourth": null, "fourth_percent": 0, "packing": 68}, "nominal_atomic_percent": {"C": 83.0, "H": 11.0, "Si": 6.0}, "method": "One cell of this glass, which learned potentials quenched from the melt and DFT then relaxed. One cell's values scatter about the glass's. Springs hindered gas molecules from forming while it was hot, and where there is Si they also hinder any O from bonding to C or H. The density is an input. So fast a quench leaves far more dangling bonds than a real film has, and the composition may really crystallise or unmix. VASP then calculated the cells in r²SCAN+rVV10 at one k-point, without spin. A cell counts as relaxed if no force is over 0.15 eV/Å. A learned potential proposes how the ions follow a strain or a field, and directions in which it slides are pinned. That can leave one cell's modulus a fifth too high. The moduli are Voigt's averages, an upper bound. Neighbours are counted within 0.4 Å of the sum of their covalent radii but not across four-membered rings, and their means are over the atoms other than hydrogen. The mean bond length averages each kind of bond's median, and leaves out bonds to hydrogen. The formation energy is from the elements' crystals and molecules, whose runs had their own cutoff and k-meshes, with no correction. The electrons' responses are plain r²SCAN's. The spectrum is of independent electrons on a finer mesh, with the empty bands raised by HSE06's shift. The index is at 633 nm, from ε∞ in a finite field, with that spectrum's dispersion. A defect's absorption can pull a cell's index below √ε∞.", "check_against_measurements": {"summary": "Against measurements on deposited films, at their measured densities, this method's mean error, and its root-mean-square error in a change, were: Young's modulus 15% high and 31% (9 cases, and 4 with no value); index 31% high and 76% (10 cases, and 7 with no value); dielectric constant κ 4% low and 23% (13 cases, and 1 with no value). Over amorphous materials of all sorts, they were 1% high and 2% for 50 bond lengths, and 1% high and 13% for 53 coordination numbers. The index did no better than predicting no change. No formation energy or thermal conductivity was compared.", "properties": {"Young's modulus": {"bar": "missed, with an error in a change of 31%, against a bar of 22% and 143% for predicting no change", "least_change_taken_as_resolved": "37%"}, "dielectric constant κ": {"bar": "missed, with an error in a change of 23%, against a bar of 15% and 40% for predicting no change", "least_change_taken_as_resolved": "27%"}, "mean bond length": {"bar": "missed, with an error in a change of 2.7% among films, against a bar of 2% and 22% for predicting no change", "least_change_taken_as_resolved": "4%"}, "mean coordination number": {"bar": "missed, with an error in a change of 13% (15% among films), against a bar of 10% and 69% for predicting no change", "least_change_taken_as_resolved": "17%"}}, "failed": {"refractive index": "an error in a change of 76%, against a bar of 3.5% and 18% for predicting no change"}}, "atoms_in_the_cell": {"C": 90, "H": 12, "Si": 6}, "density_g_per_cm3": 2.085, "youngs_modulus_gpa": 200.636, "mean_coordination": 3.167, "mean_bond_length_angstrom": 1.521, "formation_energy_ev_per_atom": 0.512, "pressure_gpa": -1.219, "bulk_modulus_gpa": 136.566, "shear_modulus_gpa": 79.925, "failures": [], "structure_from_the_learned_potential": {"cubic_cell_side_angstrom": 10.016, "positions_angstrom": {"C": [[7.698, 9.287, 6.832], [4.333, 9.142, 8.432], [9.115, 2.887, 5.821], [1.538, 5.468, 2.372], [8.777, 0.112, 9.715], [3.03, 8.586, 8.78], [2.993, 2.669, 9.318], [0.834, 4.035, 9.362], [5.174, 4.858, 3.835], [3.514, 8.148, 5.756], [6.607, 8.352, 2.059], [8.857, 5.04, 7.316], [1.517, 0.528, 5.345], [5.781, 1.946, 4.568], [6.03, 1.112, 7.502], [5.018, 9.959, 2.625], [2.844, 8.727, 0.287], [9.497, 0.878, 3.887], [8.903, 1.81, 3.042], [3.949, 2.365, 8.22], [2.58, 4.081, 7.558], [5.963, 3.888, 1.547], [4.835, 7.624, 3.749], [7.809, 6.428, 9.308], [0.435, 0.052, 3.234], [2.463, 3.261, 2.901], [2.739, 5.266, 4.556], [8.523, 7.703, 9.371], [7.015, 7.648, 5.037], [0.081, 1.662, 8.529], [5.565, 2.727, 5.716], [4.416, 3.648, 5.892], [9.077, 7.248, 6.033], [7.794, 5.465, 8.274], [3.595, 0.128, 2.738], [4.877, 6.175, 3.069], [1.496, 7.038, 5.44], [0.237, 2.786, 8.979], [7.164, 9.231, 1.093], [2.222, 3.729, 8.862], [7.23, 3.386, 7.362], [8.846, 5.095, 4.892], [8.422, 5.841, 3.812], [9.025, 3.189, 3.306], [1.77, 5.062, 6.952], [9.16, 4.115, 2.214], [0.404, 9.749, 1.828], [2.334, 6.964, 4.06], [2.88, 9.366, 3.616], [1.672, 6.815, 2.665], [2.074, 8.053, 7.903], [7.632, 6.995, 3.869], [5.657, 7.885, 5.016], [5.684, 2.28, 3.233], [2.163, 4.568, 3.332], [9.426, 0.41, 1.071], [9.04, 3.668, 4.682], [8.575, 5.364, 2.484], [6.841, 4.446, 8.267], [6.418, 9.78, 7.262], [4.091, 4.569, 4.874], [7.378, 7.275, 2.507], [4.859, 8.288, 6.123], [0.2, 7.711, 5.541], [9.338, 0.488, 8.358], [2.779, 2.136, 0.609], [3.706, 3.342, 7.139], [5.549, 3.699, 2.823], [8.469, 1.183, 1.791], [7.13, 0.641, 1.664], [7.208, 5.93, 0.476], [6.388, 2.344, 6.826], [8.501, 3.617, 6.935], [1.835, 5.601, 5.721], [8.917, 5.779, 6.075], [4.74, 0.257, 9.389], [2.088, 2.936, 1.573], [1.605, 9.929, 4.121], [5.95, 4.303, 9.296], [5.476, 8.653, 2.777], [5.946, 1.029, 2.36], [6.281, 4.877, 0.505], [2.374, 7.856, 6.481], [7.864, 8.083, 6.092], [7.905, 6.296, 1.681], [3.41, 8.037, 4.243], [5.213, 8.904, 7.366], [8.904, 0.13, 7.104], [4.897, 1.34, 8.352], [8.067, 8.864, 0.032]], "H": [[7.982, 0.876, 9.706], [2.382, 0.534, 5.997], [0.24, 8.758, 5.337], [6.099, 4.986, 4.411], [5.741, 0.018, 9.762], [5.617, 6.247, 2.29], [3.114, 2.622, 3.484], [6.224, 0.978, 4.782], [3.935, 6.063, 2.535], [3.707, 8.187, 0.715], [6.142, 2.924, 1.083], [5.244, 3.501, 9.291]], "Si": [[3.46, 0.441, 0.845], [0.447, 5.429, 8.189], [1.318, 8.163, 1.218], [9.761, 1.15, 5.704], [0.436, 7.541, 9.039], [0.766, 4.177, 1.205]]}}, "structure_relaxed_by_dft": {"cubic_cell_side_angstrom": 10.016, "positions_angstrom": {"C": [[7.735, 9.258, 6.812], [4.376, 9.138, 8.427], [9.111, 2.879, 5.893], [1.541, 5.468, 2.346], [8.821, 0.108, 9.729], [3.076, 8.594, 8.787], [3.019, 2.67, 9.312], [0.835, 4.002, 9.36], [5.199, 4.894, 3.818], [3.541, 8.1, 5.762], [6.62, 8.352, 2.035], [8.834, 5.036, 7.356], [1.562, 0.55, 5.345], [5.597, 1.887, 4.558], [6.071, 1.117, 7.43], [5.036, 9.972, 2.652], [2.886, 8.769, 0.295], [9.478, 0.826, 3.909], [8.895, 1.769, 3.066], [3.991, 2.378, 8.186], [2.559, 4.041, 7.521], [5.918, 3.902, 1.529], [4.854, 7.635, 3.732], [7.806, 6.437, 9.317], [0.4, 10.002, 3.269], [2.454, 3.241, 2.95], [2.732, 5.306, 4.538], [8.556, 7.706, 9.4], [7.041, 7.65, 5.005], [0.12, 1.621, 8.515], [5.521, 2.742, 5.694], [4.427, 3.744, 5.876], [9.088, 7.209, 6.056], [7.74, 5.526, 8.246], [3.612, 0.115, 2.768], [4.888, 6.2, 3.042], [1.497, 7.037, 5.442], [0.251, 2.75, 8.975], [7.173, 9.25, 1.1], [2.221, 3.681, 8.847], [7.15, 3.446, 7.371], [8.798, 5.064, 4.921], [8.416, 5.815, 3.82], [8.999, 3.135, 3.356], [1.732, 5.02, 6.937], [9.143, 4.06, 2.256], [0.401, 9.716, 1.845], [2.348, 6.943, 4.055], [2.884, 9.351, 3.631], [1.669, 6.806, 2.647], [2.102, 8.051, 7.925], [7.648, 6.995, 3.857], [5.68, 7.902, 4.99], [5.645, 2.276, 3.235], [2.145, 4.558, 3.335], [9.46, 0.409, 1.08], [8.99, 3.629, 4.739], [8.585, 5.331, 2.516], [6.74, 4.543, 8.231], [6.45, 9.793, 7.211], [4.1, 4.637, 4.857], [7.398, 7.26, 2.481], [4.888, 8.287, 6.11], [0.208, 7.707, 5.586], [9.388, 0.441, 8.361], [2.858, 2.161, 0.636], [3.714, 3.368, 7.105], [5.551, 3.719, 2.821], [8.483, 1.196, 1.783], [7.122, 0.668, 1.629], [7.215, 5.929, 0.478], [6.352, 2.398, 6.766], [8.46, 3.611, 7.011], [1.836, 5.599, 5.721], [8.903, 5.75, 6.092], [4.81, 0.275, 9.356], [2.107, 2.905, 1.598], [1.596, 9.911, 4.127], [5.854, 4.411, 9.27], [5.495, 8.667, 2.782], [5.943, 1.053, 2.346], [6.238, 4.919, 0.499], [2.402, 7.814, 6.492], [7.884, 8.046, 6.095], [7.935, 6.288, 1.681], [3.423, 8.021, 4.249], [5.241, 8.911, 7.35], [8.943, 0.083, 7.108], [4.951, 1.361, 8.31], [8.108, 8.866, 0.045]], "H": [[8.032, 0.88, 9.691], [2.422, 0.513, 6.009], [0.25, 8.764, 5.426], [6.119, 5.042, 4.399], [5.817, 0.041, 9.71], [5.59, 6.258, 2.226], [3.078, 2.621, 3.586], [5.919, 0.868, 4.782], [3.928, 6.082, 2.538], [3.745, 8.218, 0.734], [6.054, 2.932, 1.05], [5.123, 3.628, 9.269]], "Si": [[3.552, 0.477, 0.856], [0.442, 5.404, 8.205], [1.351, 8.174, 1.226], [9.805, 1.15, 5.735], [0.477, 7.533, 9.033], [0.753, 4.157, 1.219]]}}, "run_times": ["melt and quenches on learned NEPs in LAMMPS, and an anneal on PET-MAD-S 1.6, 6 runs (107 to 110 atoms): 4,160 to 6,914 s each on 4 vCPUs (AMD EPYC, Intel Xeon).", "r²SCAN+rVV10 relaxation in VASP, 4 runs (107 to 110 atoms): 334 to 653 s each on 16 vCPUs (AMD EPYC, Intel Xeon).", "a step, with no result, 3 runs: 50 to 84 s each on 16 vCPUs (AMD EPYC, Intel Xeon).", "r²SCAN+rVV10 elastic constants in VASP, 4 runs (107 to 110 atoms): 378 to 1,570 s each on 16 vCPUs (AMD EPYC, Intel Xeon).", "HSE06 levels in VASP, 3 runs (107 to 110 atoms): 84 to 105 s each on 16 vCPUs (AMD EPYC, Intel Xeon).", "r²SCAN optical spectrum in VASP, 3 runs (107 to 110 atoms): 372 to 535 s each on 16 vCPUs (AMD EPYC)."]}